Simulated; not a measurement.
{"layers_of": "P", "formula": "P", "series": "Only the coverage changes.", "face": "tetragonal MoSi₂(112)", "about": "Part of a network of reactions for the thermal atomic layer deposition of MoSi2 on itself. The slab was cut from the crystal at rev-vdW-DF2's lattice (a = 3.215, c = 7.867 Å), and is 8.3 Å thick, with its lowest 57% of atoms held and Si outermost. In rev-vdW-DF2 it had the lowest surface energy of 19 endings of 9 low-index faces that aren't polar, each in its smallest cell, at chemical potentials midway between those of the film's equilibria with its two neighbouring solids. In rev-vdW-DF2's tests of this slab with Cl, CO and an adatom, a finer k-mesh than the energies' moved an energy of adsorption by up to 0.02 eV (1.8%), a wider cell (where the site was the same) by 0.03 eV (2.3%), and more held layers by 0.09 eV (7.4%), where the percentages are of those energies' mean size. Its outer atoms shift off their symmetric places, in patterns that lie within 0.02 eV a cell of one another. The film is taken to be this form of the crystal, though it may grow in another, or be amorphous.", "method": "Plane-wave PAW DFT in our DFT code. rev-vdW-DF2 made the structures and vibrations, from starts that learned potentials proposed, and r²SCAN+rVV10, optB88-vdW and RPBE are single points on those structures. optB88-vdW is close kin to rev-vdW-DF2, so their agreement shows little. RPBE has no dispersion, so it binds large fragments too weakly, to the slab and to each other. A star marks what is adsorbed. Energies are electronic, with no zero-point energy unless they say so. PET-MAD ran with D3 dispersion. The slab is Mo24Si60, with its lowest 48 atoms held, in a cell of 1.24 nm² by 25 Å, with a dipole correction. Its k-mesh is 2×2 shifted for structures and 3×3 for energies, which are extrapolated from a Gaussian smearing of 0.2 eV. Each energy had a search for lower electronic states. rev-vdW-DF2's also tested for a magnet, and the other methods have spin only where it found one. Each layer is the lowest that was found with every copy whole and touching the slab, and with no atom of the slab over about 1.8 Å from its site. It has to repeat with the cell, so an order that doesn't fit is missed. Copies may not come within bonding distance, of about 1.25 single bonds, except by metal, Si or B atoms, or as bare P. Nothing here tests a layer against breaking up, or against a compound of the film.", "known_errors": ["Against 9 binding energies of H, O and small molecules on Ru, Rh and Ir, derived from measurements, the mean absolute error was 0.33 eV (29% of the mean size) in rev-vdW-DF2, 0.49 (43%) in r²SCAN+rVV10, 0.33 (29%) in optB88-vdW and 0.29 (25%) in RPBE. In rev-vdW-DF2, all of them were too strong. RPBE's error is mostly that of NH₃ and two alkanes, which it binds too weakly or not at all. In rev-vdW-DF2, 7 differences between them of over 0.2 eV (0.61 on average) were 25% off, and 100% had the right sign. So rev-vdW-DF2 missed our pass mark (0.2 eV and 25%, with differences under 50% off and 85% right in sign). Trends between faces are barely tested. No measured case had a halogen, a precursor or a large ligand, or was on Mo or a compound.", "Against the 7 densest layers seen in vacuum on Ru and Rh, the mean absolute error was 0.10 of a layer (17% of the mean size) in rev-vdW-DF2, 0.14 (23%) in r²SCAN+rVV10, 0.10 (17%) in optB88-vdW and 0.08 (14%) in RPBE. Ours end where one more molecule binds by under 30 kT, partly at assumed temperatures, and Cl's and Br's were 56% and 31% too dense in rev-vdW-DF2, though slow sticking may limit the measured ones. Against 2 measured falls of binding with coverage on Ru, the mean absolute error was 0.18 eV (41% of the mean size) in rev-vdW-DF2, 0.15 (34%) in r²SCAN+rVV10, 0.18 (40%) in optB88-vdW and 0.07 (16%) in RPBE. So rev-vdW-DF2 met our pass mark (20% in the layers, and 0.2 eV and 50% in the falls). No measured case was of a large ligand, or on Mo or a compound.", "For 42 random fragments and faces, a search twice as long from another seed differed by 0.010 eV a copy on average over 216 counts (4% of their mean change with coverage), and 0.24 at worst, where no atom of the slab had moved by over 0.8 Å. Where one had, it was 0.037 eV a copy on average over 69 counts (11% of their mean change with coverage), and 0.23 at worst.", "In 54 random cases with no spin in the narrower cells, VASP's r²SCAN+rVV10 gave the changes in a copy's mean energy with coverage within 0.011 eV of this program's on average (2.4% of their mean size), and 0.05 eV at worst."], "search": "At each count the learned potential PET-MAD began 64 to 96 relaxations, of ordered and random arrangements and of changes to the lowest. Another learned potential also ranked the lowest, with short anneals. DFT relaxed up to 4 of each count, and a lower one may exist.", "reaction": "PH3(g) → P* + 1.5 H2(g)", "how_to_read": "A further copy's energy is the mean for those added since the row before. Structures have z from the clean slab's highest atom. Only the last listed copy vibrates, with everything else still, and it needn't be a typical one.", "clean_face_in_rev-vdW-DF2": {"sides_Å": [[12.86, 0.0], [-3.22, 9.64]], "repeats_of_its_smallest_cell": 6, "work_function_eV": 4.58, "highest_atoms_Å": "Si 4.80 4.79 -1.60; Si 8.02 1.57 -1.60; Si 11.23 4.79 -1.60; Si 1.59 1.57 -1.60; Si 1.59 8.00 -1.60; Si 8.01 8.00 -1.60; Mo 7.24 4.02 -1.16; Mo 10.45 0.81 -1.16; Mo 0.81 4.02 -1.16; Mo 4.02 0.81 -1.16; Mo 4.02 7.24 -1.16; Mo -2.41 7.24 -1.16; Si 6.43 6.37 -0.47; Si 9.65 3.15 -0.47; Si 0.00 6.37 -0.47; Si 3.22 3.15 -0.47; Si 3.21 9.58 -0.47; Si 9.64 9.58 -0.47; Si 5.81 2.31 0.00; Si 5.81 8.74 0.00; Si -0.62 2.31 0.00; Si -0.62 8.74 0.00; Si 2.60 5.52 0.00; Si 9.03 5.52 0.00"}, "layers": [{"copies": 1, "per_nm²": 0.8, "each_further_copy_eV": {"rev-vdW-DF2": -1.13, "r²SCAN+rVV10": -1.16, "optB88-vdW": -1.1, "RPBE": -0.8, "range": "0.36 eV, 34% of their mean size (0.06 eV without RPBE)", "signs": "agree"}, "in_rev-vdW-DF2": {"copies_by_their_bonds": {"P to 1 Mo and 2 Si": 1}, "bonds_to_the_slab_Å": {"P–Mo": "2.62", "P–Si": "2.20 to 2.24"}, "mean_bader_charge_e": -1.05, "work_function_eV": 4.62, "largest_move_of_a_slab_atom_Å": 0.53, "the_last_copy's_wavenumbers_cm-1": "180 300 343", "structure_Å": "P 0.76 5.31 1.14"}}, {"copies": 3, "per_nm²": 2.4, "each_further_copy_eV": {"rev-vdW-DF2": -1.18, "r²SCAN+rVV10": -1.17, "optB88-vdW": -1.15, "RPBE": -0.83, "range": "0.35 eV, 32% of their mean size (0.03 eV without RPBE)", "signs": "agree"}, "mean_of_all_copies_eV": {"rev-vdW-DF2": -1.16, "r²SCAN+rVV10": -1.17, "optB88-vdW": -1.13, "RPBE": -0.82}, "in_rev-vdW-DF2": {"copies_by_their_bonds": {"P to 1 Mo and 2 Si": 3}, "bonds_to_the_slab_Å": {"P–Mo": "2.64", "P–Si": "2.21 to 2.23"}, "to_the_nearest_other_copy_Å": "4.54", "mean_bader_charge_e": -1.04, "work_function_eV": 4.78, "largest_move_of_a_slab_atom_Å": 0.43, "the_last_copy's_wavenumbers_cm-1": "182 299 353", "structure_Å": "P 3.93 8.48 1.17; P 10.36 2.05 1.17; P 0.72 5.26 1.17"}}, {"copies": 6, "per_nm²": 4.8, "each_further_copy_eV": {"rev-vdW-DF2": -0.65, "r²SCAN+rVV10": -0.61, "optB88-vdW": -0.6, "RPBE": -0.27, "range": "0.38 eV, 71% of their mean size (0.05 eV without RPBE)", "signs": "agree"}, "mean_of_all_copies_eV": {"rev-vdW-DF2": -0.91, "r²SCAN+rVV10": -0.89, "optB88-vdW": -0.86, "RPBE": -0.55}, "in_rev-vdW-DF2": {"copies_by_their_bonds": {"P to 1 Mo and 2 Si": 5, "P to 1 Mo and 1 Si": 1}, "bonds_to_the_slab_Å": {"P–Mo": "2.61 to 2.75", "P–Si": "2.21 to 2.31"}, "to_the_nearest_other_copy_Å": "2.23 to 4.50", "contacts_of_bonding_length_between_copies": {"P–P": 1}, "mean_bader_charge_e": -0.89, "work_function_eV": 4.82, "largest_move_of_a_slab_atom_Å": 0.58, "the_last_copy_is_bonded": "P to 1 Mo and 1 Si", "the_last_copy's_wavenumbers_cm-1": "179 286 328", "structure_Å": "P 0.72 5.29 1.33; P 7.12 5.23 1.20; P 3.96 2.01 1.22; P -2.48 8.50 1.17; P 7.13 -1.20 1.22; P 0.67 3.05 1.33"}}, {"copies": 9, "per_nm²": 7.3, "mean_of_all_copies_eV": {"rev-vdW-DF2": -0.78, "r²SCAN+rVV10": -0.75, "optB88-vdW": -0.73, "RPBE": -0.4}, "in_rev-vdW-DF2": {"copies_by_their_bonds": {"P to 1 Mo and 2 Si": 3, "P to 1 Mo and 4 Si": 3, "P to 3 Si": 2, "P to 4 Si": 1}, "bonds_to_the_slab_Å": {"P–Mo": "2.59 to 2.64", "P–Si": "2.21 to 2.74"}, "to_the_nearest_other_copy_Å": "2.99 to 3.63", "mean_bader_charge_e": -0.98, "work_function_eV": 5.24, "largest_move_of_a_slab_atom_Å": 1.32, "the_last_copy_is_bonded": "P to 3 Si", "the_last_copy's_wavenumbers_cm-1": "206 289 333", "structure_Å": "P -1.25 7.17 1.15; P 8.41 3.91 1.14; P 5.20 0.68 1.13; P 2.20 7.37 0.72; P -1.02 4.15 0.70; P 8.71 0.83 0.72; P -5.85 7.03 1.56; P 4.07 4.11 1.50; P 0.62 0.68 1.55"}}, {"copies": 12, "per_nm²": 9.7, "mean_of_all_copies_eV": {"rev-vdW-DF2": -0.61, "r²SCAN+rVV10": -0.56, "optB88-vdW": -0.56, "RPBE": -0.22}, "in_rev-vdW-DF2": {"copies_by_their_bonds": {"P to 1 Mo and 2 Si": 3, "P to 1 Mo and 4 Si": 3, "P to 2 Si": 2, "P to 1 Si": 2, "P to 1 Mo and 3 Si": 1, "P to 3 Si": 1}, "bonds_to_the_slab_Å": {"P–Mo": "2.62 to 2.71", "P–Si": "2.23 to 2.71"}, "to_the_nearest_other_copy_Å": "2.20 to 3.50", "contacts_of_bonding_length_between_copies": {"P–P": 4}, "mean_bader_charge_e": -0.77, "work_function_eV": 5.21, "largest_move_of_a_slab_atom_Å": 1.29, "the_last_copy_is_bonded": "P to 1 Si", "the_last_copy's_wavenumbers_cm-1": "281 301 308", "structure_Å": "P -1.25 7.20 1.18; P 8.46 3.94 1.17; P 5.21 1.07 1.07; P 1.88 7.62 0.61; P -1.02 4.08 0.70; P 8.52 1.13 0.55; P 8.31 7.54 2.19; P 3.03 3.94 1.67; P 0.69 0.79 1.60; P 5.06 6.41 1.29; P 6.13 8.02 2.35; P 5.08 4.49 2.36"}}, {"copies": 15, "per_nm²": 12.1, "mean_of_all_copies_eV": {"rev-vdW-DF2": -0.43, "r²SCAN+rVV10": -0.37, "optB88-vdW": -0.36, "RPBE": -0.02}, "in_rev-vdW-DF2": {"copies_by_their_bonds": {"P to 1 Mo and 2 Si": 4, "P to 2 Si": 3, "P to 1 Mo and 1 Si": 2, "P to 1 Mo and 3 Si": 2, "P to 1 Mo and 4 Si": 2, "P to 1 Si": 2}, "bonds_to_the_slab_Å": {"P–Mo": "2.58 to 2.76", "P–Si": "2.21 to 2.81"}, "to_the_nearest_other_copy_Å": "2.16 to 3.22", "contacts_of_bonding_length_between_copies": {"P–P": 10}, "mean_bader_charge_e": -0.66, "work_function_eV": 4.89, "largest_move_of_a_slab_atom_Å": 1.46, "the_last_copy_is_bonded": "P to 1 Mo and 2 Si", "the_last_copy's_wavenumbers_cm-1": "221 310 343", "structure_Å": "P -1.44 6.55 1.13; P 8.51 3.97 1.20; P 5.37 1.24 1.04; P 1.99 7.53 0.67; P -1.24 4.42 0.54; P 8.32 1.15 0.49; P 8.36 7.52 2.21; P 3.32 3.89 1.64; P 1.67 0.65 2.15; P 5.01 6.56 1.38; P 6.19 8.14 2.36; P 5.20 4.66 2.47; P 0.37 9.65 1.39; P 0.58 4.05 1.68; P 11.48 1.22 1.14"}}, {"copies": 18, "per_nm²": 14.5, "mean_of_all_copies_eV": {"rev-vdW-DF2": -0.55, "r²SCAN+rVV10": -0.49, "optB88-vdW": -0.53, "RPBE": -0.13}, "in_rev-vdW-DF2": {"copies_by_their_bonds": {"P to 1 Si": 12, "P to 1 Mo and 2 Si": 6}, "bonds_to_the_slab_Å": {"P–Mo": "2.46", "P–Si": "2.25 to 2.85"}, "to_the_nearest_other_copy_Å": "2.17 to 2.18", "contacts_of_bonding_length_between_copies": {"P–P": 18}, "mean_bader_charge_e": -0.41, "work_function_eV": 5.46, "largest_move_of_a_slab_atom_Å": 1.31, "the_last_copy_is_bonded": "P to 1 Mo and 2 Si", "the_last_copy's_wavenumbers_cm-1": "289 365 378", "structure_Å": "P 8.53 5.81 2.33; P -1.11 9.02 2.33; P 11.75 2.59 2.33; P 5.32 2.59 2.33; P 2.10 5.80 2.33; P 5.31 9.02 2.33; P 5.25 4.88 2.30; P 8.46 8.09 2.30; P 8.46 1.66 2.30; P 2.03 1.66 2.30; P 11.67 4.88 2.30; P 2.03 8.09 2.30; P 10.18 8.33 0.99; P 3.76 1.90 0.99; P 0.54 5.11 0.99; P 6.97 5.11 0.99; P 3.75 8.33 0.99; P 10.19 1.90 0.99"}}, {"copies": 21, "per_nm²": 16.9, "mean_of_all_copies_eV": {"rev-vdW-DF2": -0.21, "r²SCAN+rVV10": -0.1, "optB88-vdW": -0.13, "RPBE": 0.21}, "in_rev-vdW-DF2": {"copies_by_their_bonds": {"P to 1 Si": 12, "P to 1 Mo and 2 Si": 7, "P to 1 Mo and 3 Si": 1, "P to 1 Mo and 1 Si": 1}, "bonds_to_the_slab_Å": {"P–Mo": "2.50 to 2.77", "P–Si": "2.23 to 2.86"}, "to_the_nearest_other_copy_Å": "2.17 to 2.31", "contacts_of_bonding_length_between_copies": {"P–P": 28}, "mean_bader_charge_e": -0.29, "work_function_eV": 4.79, "largest_move_of_a_slab_atom_Å": 0.9, "the_last_copy_is_bonded": "P to 1 Si", "the_last_copy's_wavenumbers_cm-1": "280 369 391", "structure_Å": "P 1.86 9.73 1.20; P 4.46 6.29 1.15; P 6.22 1.64 2.29; P 5.58 7.93 2.30; P 0.54 8.35 2.30; P 2.55 5.64 2.16; P 8.35 3.26 1.04; P 8.27 1.06 0.43; P 2.94 1.76 1.36; P -0.43 5.70 2.08; P 7.28 10.48 1.77; P 6.07 4.76 1.44; P 4.57 3.12 2.44; P 7.61 6.97 2.45; P 1.96 0.09 2.50; P -2.28 6.92 1.72; P 8.77 8.91 2.38; P 1.65 3.68 1.23; P 9.38 4.89 2.51; P -0.64 2.18 2.41; P -1.65 3.96 1.66"}}], "denser_layers": "The search stopped once further copies bound over 3.5 eV more weakly than a lone one on PET-MAD. The last rows may lie past any real saturation.", "unevenness": "In rev-vdW-DF2 these counts lie above patches of a thinner and a denser layer: 12 (0.66 eV a cell), 15 (2.53 eV a cell). Either the copies gather into islands, or the denser layer rebuilds the face, or the cell or the search missed a lower arrangement.", "lower_structures": ["In rev-vdW-DF2, with 21 in the cell, a start in which a copy rose out of contact with the slab ended 0.71 eV a cell lower, so that layer is at best metastable."], "whether_the_methods_agree_on_further_copies": {"margin_eV": 0.05, "on_each_member's_sign": {"agree": 3, "disagree": 0}, "on_each_pair's_order": {"agree": 2, "disagree": 0, "too_close_to_tell": 1}}, "doubts": ["Some of these results are doubtful; see the notes after them."], "notes_on_the_results": {"doubts": ["With 9, 12, 15, 18, 21 in the cell, atoms of the slab move by up to 1.5 Å, which the listed structures don't show. So those energies include a lifting of atoms or a rebuilding of the face, which wasn't searched for itself. They can lie several eV a cell above the lowest, so no further copy's energy is listed between such a row and the next."]}, "run_times": ["a search for a fragment's layers with the learned potential PET-MAD (105 atoms): 2,697 s on 16 vCPUs (AMD EPYC).", "anneals by molecular dynamics, and relaxations with a learned potential, and not DFT, 8 runs (85 to 105 atoms): 94 to 119 s each on one shared H100.", "relaxations with a learned potential, and not DFT, 8 runs (85 to 105 atoms): 1 to 5 s each on one shared H100.", "rev-vdW-DF2 relaxation of a slab in our DFT code, 27 runs (84 to 105 atoms): 23 to 397 s each on 16 vCPUs (AMD EPYC).", "rev-vdW-DF2 single point on a slab in our DFT code, with a search for lower electronic states, 10 runs (84 to 105 atoms): 16 to 332 s each on 16 vCPUs (AMD EPYC).", "r²SCAN+rVV10 single point on a slab in our DFT code, with a search for lower electronic states, 9 runs (84 to 105 atoms): 92 to 161 s each on 16 vCPUs (AMD EPYC).", "optB88-vdW single point on a slab in our DFT code, with a search for lower electronic states, 9 runs (84 to 105 atoms): 29 to 72 s each on 16 vCPUs (AMD EPYC).", "RPBE single point on a slab in our DFT code, with a search for lower electronic states, 9 runs (84 to 105 atoms): 27 to 51 s each on 16 vCPUs (AMD EPYC).", "rev-vdW-DF2 force constants of an adsorbate by finite differences in our DFT code, 8 runs (85 to 105 atoms): 76 to 112 s each on 16 vCPUs (AMD EPYC)."]}